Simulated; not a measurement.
{"fragment": "SiHF", "formula": "SiHF", "face": "Mo₅Si₃(110)", "about": "Part of a network of reactions for the thermal atomic layer deposition of Mo5Si3 on itself. The slab was cut from the crystal at rev-vdW-DF2's lattice (a = 9.661, c = 4.905 Å), and is 6.8 Å thick, with its lowest 39% of atoms held and Si outermost. In rev-vdW-DF2 it had the lowest surface energy of 18 endings of 3 low-index faces that aren't polar, each in its smallest cell, at chemical potentials midway between those of the film's equilibria with its two neighbouring solids. In rev-vdW-DF2's tests of this slab with Cl, CO and an adatom, a finer k-mesh than the energies' moved an energy of adsorption by up to 0.01 eV (0.7%), a wider cell (where the site was the same) by 0.010 eV (0.5%), and more held layers by 0.11 eV (5.8%), where the percentages are of those energies' mean size.", "method": "Plane-wave PAW DFT. rev-vdW-DF2 made the structures and vibrations, from starts that learned potentials proposed, and r²SCAN+rVV10, optB88-vdW and RPBE are single points on those structures. optB88-vdW is close kin to rev-vdW-DF2, so their agreement shows little, and RPBE has no dispersion, so it binds large fragments too weakly. A star marks what is adsorbed. Each fragment is alone in its cell on a clean face, where a film that grows is crowded and rough. Energies are electronic, with no zero-point energy unless they say so. The slab is Mo30Si24, with its lowest 21 atoms held, in a cell of 1.01 nm² by 22.5 Å, with a dipole correction. Its k-mesh is 2×2 shifted for structures and 3×3 for energies, which are extrapolated from a Gaussian smearing of 0.2 eV. Each energy had a search for lower electronic states. rev-vdW-DF2's also tested for a magnet, and the other methods have spin only where it found one. Free molecules and solids were relaxed in rev-vdW-DF2 too, in cells and meshes of their own, and each method has one cutoff for them and the slab. Atoms count as bonded within 1.22 times the sum of their covalent radii plus 0.1 Å, and hollows of different stacking aren't told apart. Wavenumbers are with the slab held still, so by the reduced mass the stretch of a bond to one of its atoms is too low, by up to about half where that atom is much the lighter.", "search": "The learned potential PET-MAD relaxed 40 starts, which were made by docking it at random sites. It then tried 16 changes to the lowest. Another learned potential relaxed 96 more starts. DFT relaxed 5 of the proposed structures.", "known_errors": ["Against 9 binding energies of H, O and small molecules on Ru, Rh and Ir, derived from measurements, the mean absolute error was 0.33 eV (29% of the mean size) in rev-vdW-DF2, 0.49 (43%) in r²SCAN+rVV10, 0.33 (29%) in optB88-vdW and 0.29 (25%) in RPBE. In rev-vdW-DF2, all of them were too strong. RPBE's error is mostly that of NH₃ and two alkanes, which it binds too weakly or not at all. In rev-vdW-DF2, 7 differences between them of over 0.2 eV (0.61 on average) were 25% off, and 100% had the right sign. So rev-vdW-DF2 missed our pass mark (0.2 eV and 25%, with differences under 50% off and 85% right in sign). Trends between faces are barely tested. No measured case had a halogen, a precursor or a large ligand, or was on Mo or a compound.", "A random 75 early fragments were searched again, about three times as hard and from another seed. In rev-vdW-DF2 that found a state over 0.1 eV lower (3% of a mean formation energy) in 6 of them, by at most 0.8 eV. The larger ones among them had had about 50 to 65 starts on PET-MAD, where later ones have 112."], "first_starts_that_became_something_else_on_PET-MAD": {"SiF* + H*": 2, "F* + H* + Si*": 1}, "formation_energy_eV": {"reaction": "HF(g) + SiH4(g) → SiHF* + 2 H2(g)", "rev-vdW-DF2": -2.0, "r²SCAN+rVV10": -2.06, "optB88-vdW": -2.01, "RPBE": -1.46, "range": "0.60 eV, 32% of their mean size (0.06 eV without RPBE)", "signs": "agree"}, "in_rev-vdW-DF2": {"bonded": "Si to 2 Mo", "bonds_to_the_slab_Å": {"Si2–Mo(s)": [2.52, 2.52]}, "own_bonds_Å": {"F1–Si2": 1.63, "Si2–H3": 1.5}, "bader_charge_e": -0.13, "bader_charges_e": {"F1": -0.87, "Si2": 1.38, "H3": -0.64}, "work_function_eV": {"clean": 4.92, "with_it": 5.24}, "d_band_centre_of_the_bonded_atoms_when_clean_eV": -0.32, "largest_move_of_a_slab_atom_Å": 0.14, "wavenumbers_cm-1": "50 97 176 193 319 488 783 811 2080", "poses_and_their_eV_above_it_on_the_structures_mesh": [["Si to 2 Mo", 0.0], ["Si to 2 Mo and 1 Si; H to 1 Mo", 0.17], ["Si to 1 Mo and 1 Si", 0.38]], "structure_Å": "F1 0.00 0.00 2.23; Si2 0.93 -0.86 1.21; H3 1.79 -1.66 2.14; Mo(s) 1.80 0.24 -0.88; Mo(s) -0.10 -1.81 -0.88"}, "run_times": ["a search for a fragment's poses with the learned potential PET-MAD (57 atoms): 118 s on 16 vCPUs (AMD EPYC).", "relaxations with a learned potential, and not DFT (57 atoms): 11 s on one shared H100.", "rev-vdW-DF2 relaxation of a slab, 6 runs (54 to 57 atoms): 20 to 94 s each on 16 vCPUs (AMD EPYC, Intel Xeon).", "rev-vdW-DF2 single point on a slab, with a search for lower electronic states, 3 runs (54 to 57 atoms): 14 to 508 s each on 16 vCPUs (AMD EPYC, Intel Xeon).", "r²SCAN+rVV10 single point on a slab, with a search for lower electronic states, 2 runs (54 to 57 atoms): 105 to 265 s each on 16 vCPUs (Intel Xeon).", "optB88-vdW single point on a slab, with a search for lower electronic states, 2 runs (54 to 57 atoms): 19 to 21 s each on 16 vCPUs (AMD EPYC).", "RPBE single point on a slab, with a search for lower electronic states, 2 runs (54 to 57 atoms): 16 to 19 s each on 16 vCPUs (AMD EPYC).", "rev-vdW-DF2 force constants of an adsorbate by finite differences in the DFT code (57 atoms): 147 s on 16 vCPUs (AMD EPYC)."]}